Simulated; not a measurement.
{"formula": "Ca2TiO4", "space_group": "Fddd", "property": "dielectric response", "method": {"name": "r²SCAN perturbation theory, at 0 K", "program": "dft", "known_error": "In our tests against measurements, in r²SCAN, electronic permittivities under 5, in transition metals' compounds, were typically 10% off (4 crystals), and static ones under 20 were 4% off (85, mostly measured at room temperature)."}, "notes": ["The indices and the reflectance, at normal incidence, hold well below the gap and above the vibrations, and the polarisability is by Clausius and Mossotti's relation. A single permittivity is a mean over directions, and the single index and the reflectance follow from the mean electronic permittivity. The principal indices are listed lowest first, and the birefringence is their spread.", "Tensors have x along a and y in the plane of a and b, and a Born tensor is that of the atom at its site's listed position, with a row for each direction of the field.", "The listed frequencies are harmonic, at Γ and transverse, with each degenerate set given once. Stability away from Γ wasn't calculated.", "The remaining notes are on the crystal's structure and ground state.", "In a wide-gap oxide of Ti, V, Nb, Ta, Mo or W, the gap in r²SCAN is typically 0 to 15% below the measured edge of absorption, by our tests."], "caution": "The crystal's structure or ground state is in some doubt; see the notes after the results.", "structure": {"origin_choice": 2, "cell": {"a": 6.374, "b": 10.242, "c": 12.304}, "sites": [["Ca", "16f", 0.125, 0.4365, 0.125], ["Ti", "8a", 0.125, 0.125, 0.125], ["O", "32h", 0.0361, 0.2596, 0.4498]], "relaxed_in": "r²SCAN", "starting_structure": "a calculated one from the Alexandria database"}, "values": {"static_permittivity": 9.96, "electronic_permittivity": 3.39, "ionic_permittivity": 6.57, "refractive_index": 1.84, "principal_refractive_indices": [1.822, 1.824, 1.879], "birefringence": 0.057, "reflectance_below_the_gap": 0.088, "electronic_polarisability_Å3_per_formula_unit": 10.6, "static_permittivity_tensor": [[12.0, 0, 0], [0, 10.1, 0], [0, 0, 7.8]], "electronic_permittivity_tensor": [[3.33, 0, 0], [0, 3.53, 0], [0, 0, 3.32]], "born_charges_e": [{"site": "Ca", "mean": 2.46, "tensor": [[2.43, 0, -0.15], [0, 2.32, 0], [-0.16, 0, 2.63]]}, {"site": "Ti", "mean": 3.27, "tensor": [[2.97, 0, 0], [0, 4.06, 0], [0, 0, 2.76]]}, {"site": "O", "mean": -2.05, "tensor": [[-1.96, 0.62, -0.5], [0.7, -2.17, 0.34], [-0.51, 0.26, -2.01]]}], "infrared_active_frequencies_cm-1": [140, 183, 208, 217, 223, 256, 262, 302, 333, 366, 413, 685, 690, 695], "permittivity_that_each_adds": [0.29, 1.82, 0.06, 0.57, 0.35, 1.0, 0.4, 0.06, 0.04, 0.74, 0.21, 0.35, 0.4, 0.28], "other_optical_frequencies_cm-1": [100, 118, 143, 164, 176, 186, 207, 207, 222, 235, 252, 282, 323, 327, 334, 375, 388, 390, 470, 475, 686, 728, 749, 767, 778], "highest_polar_longitudinal_frequency_cm-1": 821}, "ground_state": {"method": "r²SCAN", "program": "dft", "energy_above_hull_meV_per_atom": 47, "magnetic_order": "none"}, "notes_on_the_results": {"notes": ["Of the 6.57 that the ions add to the mean permittivity, 1.82 comes from the vibration at 183 cm⁻¹ (kinetic energy 53% O and 38% Ca), 1.00 from that at 256 cm⁻¹ (51% O, 36% Ca and 13% Ti) and 0.74 from that at 366 cm⁻¹ (74% O and 25% Ca). The lowest vibration that adds 0.1 or more is at 140 cm⁻¹ (72% Ca and 21% O), and adds 0.29. The polar vibrations' mean frequency, weighted by what each adds and taken over inverse squares, is 233 cm⁻¹.", "The lowest optical vibration's kinetic energy is 49% Ca, 28% Ti and 24% O, and the highest one's 100% O.", "The structure's symmetry forbids piezoelectricity.", "The remaining notes are on the crystal's structure and ground state.", "The crystal lies 47 meV per atom above another structure of this formula, one built by analogy with a form of Ca₂GeO₄, in space group Pnma."]}, "run_times": {"this_property": ["r²SCAN DFPT Γ-point phonons, permittivity and Born charges with their ground state (14 atoms, 45 k-points, further k-points of its own for the field's response): 23 s on 16 vCPUs (Intel Xeon)."]}}